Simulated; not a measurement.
{"formula": "SrNiZn2Ga", "space_group": "P4/mmm", "property": "optical response and colour of a metal", "method": {"name": "r²SCAN", "program": "dft", "known_error": "In our tests on 21 metals, its reflectance near 633 nm missed the measured one by 4 percentage points in the median, but by 19 to 28 in copper, TiN and AuAl₂, and in an earlier test by 38 in VN."}, "notes": ["The spectrum is that of independent particles, without local fields or spin–orbit coupling. The free electrons' damping isn't calculated, but taken as 0.1 eV. The transitions between bands are smeared by 0.1 eV, and their lifetimes, which would smooth peaks and dips, are left out.", "A reflectance is a flat surface's at normal incidence, and the colour is that of its mirror reflection in daylight. They and ε are means over polarisations. The film is free-standing and has that mean ε, and the sunlight is AM1.5G. The sphere is far smaller than the wavelength, and a value for a range is a mean over photon energy. The dip is the lowest clear local minimum from 390 to 750 nm, and its place is only rough.", "These are the figures of the magnetic order that is given, and can change much with that order. The plasma energy and colour can be far off if the moments are false.", "The lowest plasmon is taken as the first energy at which ε₁ rises through zero with an ε₂ under 2, or under 5 if that zero is sharp. The strongest peak of energy loss can lie far higher. Over 8 eV ε₁ often grazes zero, so the plasmon can be many eV wide, and another zero could have counted. Its energy hasn't been tested against measurement."], "caution": "The crystal's structure or ground state is in some doubt; see the notes after the results.", "structure": {"cell": {"a": 4.667, "c": 4.56}, "sites": [["Sr", "1a", 0, 0, 0], ["Ni", "1d", 0.5, 0.5, 0.5], ["Zn", "2e", 0, 0.5, 0.5], ["Ga", "1c", 0.5, 0.5, 0]], "relaxed_in": "r²SCAN", "starting_structure": "a calculated one from the Alexandria database"}, "values": {"unscreened_plasma_energy_of_free_electrons_eV": 4.16, "least_unscreened_plasma_energy_over_polarisations_eV": 3.81, "polarisation_of_plasmon_and_onset": "along c", "lowest_plasmon_eV": 12.45, "interband_onset_eV": null, "reflectance_percent": {"450 nm": 60, "550 nm": 54, "633 nm": 48, "650 nm": 47}, "permittivity_at_633_nm": {"ε1": 12, "ε2": 20}, "dip_in_reflectance": {"wavelength_nm": 740, "reflectance_percent": 42}, "interband_ε2": {"0.5 eV": 7.5, "0.75 eV": 5.9, "1 eV": 9.1, "1.25 eV": 16, "1.5 eV": 17, "2 eV": 21, "3 eV": 14, "5 eV": 5.2}, "colour_CIELAB": {"L*": 78, "a*": -1, "b*": -6, "C*": 6}, "sunlight_absorbed_by_an_opaque_piece_percent": 49, "daylight_through_a_10_nm_film_percent": 19, "width_of_hyperbolic_range_eV": 0.0, "absorption_of_a_small_sphere_in_water_um2_per_um3": {"400 to 700 nm": 12, "700 to 1350 nm": 5.7}, "mean_interband_ε2_from_800_to_2500_nm": 11}, "ground_state": {"method": "r²SCAN", "program": "dft", "energy_above_hull_meV_per_atom": 92, "magnetic_order": "ferromagnetic", "kind_of_order_is_decided_in_this_method": false}, "notes_on_the_results": {"notes": ["The free electrons' plasma energy is 4.16 eV (3.8 across c and 4.8 along c). The plasmon is given for light polarised along c, where the crystal conducts best. That polarisation's ε₁ first rises through zero at 0.90 eV, but with an ε₂ of 15 that is too damped to count as a plasmon. The lowest zero that is sharp, or has little loss, is the plasmon at 12.45 eV.", "Up to 8 eV, the mean ε₂ of the transitions between bands has local peaks of 18 at 1.4 eV and 24 at 2.4 eV. For light polarised along c, the ε₂ of the transitions between bands is already over 1 at 0.3 eV, the lowest energy that is looked at, so no onset is given. A clear window, in which it stays under 1 just above the plasmon, is looked for only where the plasmon lies under 5 eV.", "At 633 nm, depending on the polarisation, it reflects 47% across c and 52% along c, a contrast of 5 points.", "Between 0.5 and 5 eV, a small sphere of it in water absorbs with its most prominent peak at 0.84 eV, where its cross-section for each volume is 10 μm² per μm³ and ε is −2.5 + 7.2i for the polarisation that absorbs most. By 5 eV that cross-section has risen further, to 101. The sphere's plasmon needs ε₁ near −3.5 and a small ε₂.", "From 2.18 eV to 2.57 eV, ε₁ is negative for one polarisation and positive for another, and that is the widest of several such stretches. But to count as hyperbolic it has to be larger in size than ε₂ in both, and no such range is 0.05 eV wide. Within that stretch it comes nearest at 2.48 eV, where ε is 3.9 + 25i across c and −3.1 + 21i along c.", "The remaining notes are on the crystal's structure and ground state.", "The magnetic order is undecided, since the lowest states are too close to rank with confidence. DFT often gives a metal weak moments that the real one lacks, so this one's may not be real."]}, "run_times": {"this_property": ["r²SCAN single point with independent-particle optics (5 atoms, 864 k-points, 74 bands, k·p interpolation between the k-points, spin-polarised): 3.0 min on 4 vCPUs (Intel Xeon)."]}}